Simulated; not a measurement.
{"formula": "Fe2NbV3(PO4)6", "space_group": "P1", "property": "surface energy and band edges", "of": {"face": "(0 1 1)", "terminations": ["half a plane of Fe, with O at 0.10 Å beneath it as cut", "half a plane of Fe, with 2 O at 0.22 Å beneath it as cut"]}, "method": {"name": "r²SCAN+U (U = 2.5 eV on Fe and 1 eV on V) on a slab", "program": "dft"}, "notes": ["The cut leaves half of one plane on each side, and a face that ends in a whole plane can have very different values.", "The cut breaks 8.3 Fe–O (2.09 to 2.34 Å), 4.1 V–O (2.08 to 2.11 Å) and 1.4 Nb–O (2.06 Å) bonds per nm², for the two new faces together.", "The slab's two sides differ, so its energy and stress are their means, and any pair of numbers is in the order of the terminations.", "With a U, the d or f electrons at a face may have several states, and no other was sought.", "The slab is bare and stoichiometric. A learned potential (PET-OMat) chose its cut.", "The remaining notes are on the crystal's structure and ground state.", "In our tests on oxides, the gap in r²SCAN with a U missed measured ones by 0.5 eV on average, and was about as often too wide as too narrow.", "r²SCAN+U can choose the wrong magnetic order, or give one to a crystal that really has none.", "With a U, an order of the d orbitals can distort a crystal far more than it really does."], "caution": "Some of these results are doubtful; see the notes after them.", "values": {"mean_surface_energy_J_per_m2": null, "ionisation_energy_eV": null, "electron_affinity_eV": null}, "structure": {"cell": {"a": 8.447, "b": 8.586, "c": 8.601, "alpha": 60.08, "beta": 60.72, "gamma": 60.69}, "sites": [["Fe", "1a", 0, 0, 0], ["Fe", "1a", 0.4983, 0.5027, 0.5057], ["Nb", "1a", 0.3556, 0.3556, 0.3559], ["V", "1a", 0.1398, 0.1383, 0.1421], ["V", "1a", 0.6429, 0.6419, 0.6413], ["V", "1a", 0.8555, 0.8595, 0.8584], ["P", "1a", 0.0395, 0.7512, 0.461], ["P", "1a", 0.2445, 0.5429, 0.9509], ["P", "1a", 0.4546, 0.035, 0.7543], ["P", "1a", 0.5444, 0.9532, 0.2474], ["P", "1a", 0.7533, 0.459, 0.037], ["P", "1a", 0.9463, 0.2458, 0.5417], ["O", "1a", 0.0086, 0.8038, 0.6182], ["O", "1a", 0.0551, 0.9103, 0.2654], ["O", "1a", 0.0869, 0.736, 0.9463], ["O", "1a", 0.1105, 0.3178, 0.4909], ["O", "1a", 0.1835, 0.3842, 0.9949], ["O", "1a", 0.2433, 0.589, 0.4359], ["O", "1a", 0.2562, 0.0525, 0.9105], ["O", "1a", 0.3149, 0.491, 0.115], ["O", "1a", 0.3877, 0.9981, 0.1803], ["O", "1a", 0.4072, 0.5624, 0.7601], ["O", "1a", 0.4331, 0.2359, 0.5904], ["O", "1a", 0.4912, 0.1156, 0.3171], ["O", "1a", 0.4988, 0.8866, 0.6819], ["O", "1a", 0.5572, 0.7625, 0.4111], ["O", "1a", 0.5897, 0.4332, 0.2373], ["O", "1a", 0.6104, 0.0062, 0.8149], ["O", "1a", 0.6812, 0.4989, 0.887], ["O", "1a", 0.7402, 0.9496, 0.0918], ["O", "1a", 0.7523, 0.4068, 0.5594], ["O", "1a", 0.8078, 0.6166, 0.0086], ["O", "1a", 0.8906, 0.6757, 0.4991], ["O", "1a", 0.9104, 0.2627, 0.0573], ["O", "1a", 0.9443, 0.0877, 0.7354], ["O", "1a", 0.9919, 0.1842, 0.3858]], "relaxed_in": "r²SCAN+U (U = 2.5 eV on Fe and 1 eV on V)", "starting_structure": "a calculated one from the Materials Project", "slab": {"atoms": 108, "thickness_A": 18.4, "surface_cell": {"a": 8.45, "b": 8.6, "gamma": 90.0}}}, "ground_state": {"method": "r²SCAN+U", "program": "dft", "energy_above_hull_meV_per_atom": 24, "magnetic_order": "ferrimagnetic", "kind_of_order_is_decided_in_this_method": false}, "notes_on_the_results": {"notes": ["As cut, the slab has an electric field inside, from a polar cut or from charge that passes between its sides, and it wasn't relaxed. Another termination of this face needn't have one. Such a field tilts a slab's levels, and makes its energy depend on its thickness. So its figures are unreliable, and none is given as a value.", "The remaining notes are on the crystal's structure and ground state.", "The crystal's relaxation began in space group R3 with 36 atoms in the primitive cell, and didn't keep that symmetry.", "The magnetic order is undecided, since the lowest states are too close to rank with confidence."], "on_the_method": {"known_error": "None applies, since it gives no value."}}, "run_times": {"this_property": ["The learned potential PET-OMat, first guess at the structure, which DFT may not use (36 atoms): 26 s on 4 vCPUs (AMD EPYC).", "The learned potential PET-OMat, screening and relaxations of candidate slabs, 5 runs: from 13 s (at most 96 atoms) to 16 min (at most 200 atoms, 9 faces) on 16 vCPUs (AMD EPYC), summing to 34 min.", "r²SCAN+U single point, 18 runs (spin-polarised): from 62 s (36 atoms, 36 k-points) to 70 min (108 atoms, 49 k-points, cell with vacuum) on 16 vCPUs, summing to 4.3 h.", "r²SCAN+U single point, 3 runs (180 atoms, 35 k-points, spin-polarised, cell with vacuum): 21 to 81 min each on 32 vCPUs (Intel Xeon), summing to 2.7 h.", "r²SCAN+U relaxation in a fixed cell, 11 runs (spin-polarised): from 2.3 min (36 atoms, 36 k-points, 6 steps) to 31 min (108 atoms, 25 k-points, cell with vacuum, 5 steps) on 16 vCPUs, summing to 2.2 h.", "r²SCAN+U relaxation in a fixed cell, 2 runs (spin-polarised): 20 min (36 atoms, 560 k-points, 8 steps) and 95 min (180 atoms, 15 k-points, cell with vacuum, 12 steps) on 32 vCPUs (Intel Xeon).", "r²SCAN+U single point with band energies, 2 runs (spin-polarised): 53 s (36 atoms, 3×3×3 k-mesh, bands at 1 k-point) and 11 min (108 atoms, 49 k-points, bands at 20 k-points, cell with vacuum) on 16 vCPUs.", "r²SCAN+U single point with band energies (180 atoms, 35 k-points, bands at 17 k-points, spin-polarised, cell with vacuum): 42 min on 32 vCPUs (Intel Xeon).", "HSE06 single point with band energies (36 atoms, 3×3×3 k-mesh, bands at 5 k-points, spin-polarised): 6.9 min on 32 vCPUs (Intel Xeon).", "HSE06 single point, with its SCF unconverged (72 atoms, 9 k-points, spin-polarised, cell with vacuum): 14 min on 32 vCPUs (Intel Xeon).", "HSE06 single point (72 atoms, 9 k-points, spin-polarised, cell with vacuum): 7.9 h on 32 vCPUs (Intel Xeon).", "Together these used 551 vCPU-hours.", "These runs were for 4 cuts of its faces together."]}}